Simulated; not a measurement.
{"formula": "MgGa5", "space_group": "P-62m", "property": "relaxed structure and formation energy", "method": {"name": "r²SCAN", "program": "dft", "known_error": "On alloys and other crystals with few anions or none in our tests, it missed measured formation enthalpies by 0.05 eV per atom and volumes by 1.5% on average. Its competing phases and elements may have used any of our builds. Put on one zero, their energies agreed within 0.13 meV per atom in nine of ten, but about one magnetic run in fifty ended in another state."}, "notes": ["A learned potential took the relaxation's first steps, and DFT finished it. No distortion of lower symmetry was looked for, except any that an order of spins or orbitals brings, so the crystal may be unstable against one.", "The hull is built from a list of measured and predicted phases of these elements, in the same method. Most of those were relaxed by a learned potential and then loosely by DFT, which in a few left the potential's cell as it was.", "The states at the Fermi level are averaged over about 0.1 eV.", "A label such as Ga1 counts that element's sites, in the structure's order.", "The formation energy is relative to hcp Mg and α-Ga.", "The relaxed crystal is itself among the listed phases, one from the Materials Project."], "values": {"formation_energy_eV_per_atom": 0.068, "energy_above_hull_meV_per_atom": 148, "cohesive_energy_eV_per_atom": 2.58, "band_gap_eV": 0.0, "states_at_fermi_level_per_eV_per_atom": 0.37, "unenhanced_sommerfeld_coefficient_mJ_per_K2_per_mol_of_atoms": 0.88, "density_g_per_cm3": 5.67, "volume_Å3_per_atom": 18.19, "magnetic_order": "none", "dimensions_of_bonding": 3, "is_polar": false, "nearest_neighbours_Å": {"Ga–Ga": 2.92, "Mg–Ga": 2.95}, "neighbours": {"Mg": "12 Ga (6 at 2.95 and 6 at 2.97 Å) [anticuboctahedron]", "Ga1": "9 Ga at 2.95 Å and 3 Mg at 2.95 Å [anticuboctahedron]", "Ga2": "10 Ga (4 at 2.92, 4 at 2.95 and 2 at 3.00 Å) and 2 Mg at 2.97 Å [anticuboctahedron]"}, "lowest_mixture_of_other_formulas": [{"formula": "Mg2Ga5", "space_group": "I4/mmm", "share_of_atoms": 0.583, "formation_energy_eV_per_atom": -0.137, "structure_is_from": "the Materials Project"}, {"formula": "Ga", "share_of_atoms": 0.417}], "energy_above_that_mixture_meV_per_atom": 148}, "structure": {"cell": {"a": 5.108, "c": 4.829}, "sites": [["Mg", "1a", 0, 0, 0], ["Ga", "2c", "1/3", "2/3", 0], ["Ga", "3g", 0.3391, 0, 0.5]], "relaxed_in": "r²SCAN", "before_relaxation": {"source": "a calculated one from the Materials Project", "space_group": "P-62m", "cell": {"a": 5.098, "c": 4.862}, "sites": [["Mg", "1a", 0, 0, 0], ["Ga", "2c", "1/3", "2/3", 0], ["Ga", "3g", 0.3417, 0, 0.5]]}}, "notes_on_the_results": {"notes": ["Another structure of this formula, one from the Materials Project in space group C2/m, lies 41 meV per atom below the crystal. That structure has a formation energy of 0.027 eV per atom and 18.1 Å³ per atom, and is listed with 6 atoms in its primitive cell. On its own mesh of k-points, that structure's gap is zero in r²SCAN.", "No moments survive from a start with parallel spins."]}, "run_times": {"relaxation_and_ground_state": ["r²SCAN single point, 4 runs (6 atoms): from 7 s (392 k-points, light settings) to 13 s (392 k-points, spin-polarised, light settings) on 4 vCPUs (Intel Xeon), summing to 39 s.", "r²SCAN relaxation (6 atoms, 8×8×8 k-mesh, 14 steps): 4 s on one H100 GPU.", "r²SCAN relaxation (6 atoms, 1,100 k-points, 9 steps): 23 s on 16 vCPUs (Intel Xeon).", "r²SCAN single point with band energies (6 atoms, 8×8×8 k-mesh, bands at 188 k-points): 9 s on 16 vCPUs (Intel Xeon).", "Together these used 11 vCPU-minutes and 4 s of an H100."]}}